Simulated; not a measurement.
{"formula": "YMg3Ag", "space_group": "P2_1/m", "property": "optical response and colour of a metal", "method": {"name": "r²SCAN", "program": "dft", "known_error": "In our tests on 21 metals, its reflectance near 633 nm missed the measured one by 4 percentage points in the median, but by 19 to 28 in copper, TiN and AuAl₂, and in an earlier test by 38 in VN."}, "notes": ["The spectrum is that of independent particles, without local fields or spin–orbit coupling. The free electrons' damping isn't calculated, but taken as 0.1 eV. The transitions between bands are smeared by 0.1 eV, and their lifetimes, which would smooth peaks and dips, are left out.", "A reflectance is a flat surface's at normal incidence, and the colour is that of its mirror reflection in daylight. They and ε are means over polarisations. The film is free-standing and has that mean ε, and the sunlight is AM1.5G. The sphere is far smaller than the wavelength, and a value for a range is a mean over photon energy.", "r²SCAN puts the filled d bands of Ag too high, so any transitions from them begin too low, in a true metal by some tenths of an eV.", "The lowest plasmon is taken as the first energy at which ε₁ rises through zero with an ε₂ under 2, or under 5 if that zero is sharp. The strongest peak of energy loss can lie far higher. Over 8 eV ε₁ often grazes zero, so the plasmon can be many eV wide, and another zero could have counted. Its energy hasn't been tested against measurement."], "values": {"unscreened_plasma_energy_of_free_electrons_eV": 3.66, "least_unscreened_plasma_energy_over_polarisations_eV": 3.21, "polarisation_of_plasmon_and_onset": "in the direction in which the crystal conducts best", "lowest_plasmon_eV": 10.65, "interband_onset_eV": null, "reflectance_percent": {"450 nm": 65, "550 nm": 66, "633 nm": 66, "650 nm": 66}, "permittivity_at_633_nm": {"ε1": -9.7, "ε2": 18}, "interband_ε2": {"0.5 eV": 95, "0.75 eV": 74, "1 eV": 43, "1.25 eV": 27, "1.5 eV": 22, "2 eV": 17, "3 eV": 8.6, "5 eV": 2.5}, "plasmonic_quality_−ε1/ε2_at_633_nm": 0.56, "colour_CIELAB": {"L*": 85, "a*": 0, "b*": 0, "C*": 1}, "sunlight_absorbed_by_an_opaque_piece_percent": 30, "daylight_through_a_10_nm_film_percent": 25, "width_of_hyperbolic_range_eV": 0.0, "absorption_of_a_small_sphere_in_water_um2_per_um3": {"400 to 700 nm": 18, "700 to 1350 nm": 4.3}, "mean_interband_ε2_from_800_to_2500_nm": 49}, "structure": {"cell": {"a": 5.656, "b": 5.854, "c": 7.565, "beta": 111.05}, "sites": [["Y", "2e", 0.0939, 0.25, 0.379], ["Mg", "2e", 0.0426, 0.25, 0.9017], ["Mg", "4f", 0.5024, 0.0018, 0.8027], ["Ag", "2e", 0.6728, 0.25, 0.5409]], "relaxed_in": "r²SCAN", "starting_structure": "a calculated one from the Alexandria database"}, "ground_state": {"method": "r²SCAN", "program": "dft", "energy_above_hull_meV_per_atom": 42, "magnetic_order": "none"}, "notes_on_the_results": {"notes": ["The free electrons' plasma energy is 3.66 eV (4.0 along b, 3.7 at 13° from a and 3.2 at 34° from c). The plasmon is given for light polarised in the direction in which the crystal conducts best. With the transitions between bands, the lowest plasmon lies at 10.65 eV, where that polarisation's ε₁ rises through zero and ε₂, with the free electrons' part, is 0.45.", "For light polarised in the direction in which the crystal conducts best, the ε₂ of the transitions between bands is already over 1 at 0.3 eV, the lowest energy that is looked at, so no onset is given. A clear window, in which it stays under 1 just above the plasmon, is looked for only where the plasmon lies under 5 eV.", "At 633 nm, by axis, ε is −12 + 12i at 23° from a, −11 + 19i along b and −5.5 + 21i at 44° from c. Depending on the polarisation, the reflectance runs from 60 to 71%, a contrast of 11 points.", "The absorption of a small sphere of it in water has no strong, clear peak between 0.5 and 5 eV, but rises to 193 μm² per μm³ by 5 eV. The sphere's plasmon needs ε₁ near −3.5 and a small ε₂."]}, "run_times": {"this_property": ["r²SCAN single point with independent-particle optics (10 atoms, 240 k-points, 120-point k-mesh for the optics, 137 bands, k·p interpolation between the k-points): 2.0 min on 4 vCPUs (AMD EPYC)."]}}